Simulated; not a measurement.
{"formula": "K3CuF6", "space_group": "P2_1/c", "property": "magnetic ordering temperature, exchange couplings and magnons", "method": {"name": "r²SCAN fit to collinear orders' energies, with a classical Monte Carlo", "program": "The DFT code and UppASD 6.0.2", "known_error": "Our tests had too few crystals with such spins to give its error."}, "notes": ["These values belong to the calculated collinear order, which may well not be the real one, and another order would have others.", "The couplings are from the energies of collinear orders, with the relaxed crystal held. 17 runs were made, in cells of up to 40 atoms. The k-meshes have 16 to 36 points.", "The Curie–Weiss temperature is much rougher than an ordering temperature, and can have the wrong sign where couplings compete.", "With the same couplings, quantum spins S would have mean-field and Curie–Weiss temperatures (S + 1)/S times as large as these classical ones.", "The remaining notes are on the crystal's structure and ground state.", "r²SCAN can choose the wrong magnetic order, or give one to a crystal that really has none."], "caution": "Some of these results are doubtful; see the notes after them.", "values": {"neel_temperature_K": null}, "structure": {"cell": {"a": 6.022, "b": 6.182, "c": 10.437, "beta": 124.78}, "sites": [["K", "2a", 0, 0, 0], ["K", "4e", 0.2633, 0.048, 0.7503], ["Cu", "2d", 0.5, 0, 0.5], ["F", "4e", 0.2054, 0.0303, 0.2888], ["F", "4e", 0.2855, 0.6736, 0.0392], ["F", "4e", 0.3839, 0.248, 0.0507]], "relaxed_in": "r²SCAN", "starting_structure": "a calculated one from the Alexandria database"}, "ground_state": {"method": "r²SCAN", "program": "dft", "energy_above_hull_meV_per_atom": 0, "magnetic_order": "antiferromagnetic", "kind_of_order_is_decided_in_this_method": false}, "notes_on_the_results": {"notes": ["This fit gave KCuF₃ five times its measured temperature, so with spins on Cu none of the figures below is given as a value.", "They are fitted to E = −Σ J e·e over pairs of unit vectors, so a positive J favours parallel spins. There are 6 couplings, out to 8.6 Å, which take in those of longer bonds. The fit has no separate term for one bond within that reach, at 8.63 Å, so its coupling is either missing or taken in by others. The fit misses the energies by 0.00 meV per spin, where those energies span 0.63 meV per spin. The spins are Cu 2.0 μB, by the orders' net moments.", "The chief couplings in meV, each with the first atom's number of such neighbours and how their spins lie: Cu–Cu +0.01 (2 at 6.02 Å, opposed), +0.02 (4 at 6.07 Å, parallel), +0.01 (4 at 6.10 Å, opposed), +0.01 (2 at 6.18 Å, parallel), −0.10 (2 at 8.57 Å, opposed), −0.19 (2 at 8.63 Å, opposed).", "All of one atom's couplings add up to: Cu +0.59 meV. In such a sum each counts as positive where it favours this order. In the model, parallel spins lie 0.49 meV per spin above this order, with the structure held.", "In the model this order is stable against every small turn, so no spiral, canting or other order lies lower.", "In a classical Monte Carlo (UppASD) it orders at 1.3 K, against 2.3 K in mean field. The order's stiffness depends on distant couplings, which stand in for all longer ones, so the Monte Carlo's figure is rough. The Curie–Weiss temperature is −1.5 K for these classical spins.", "Magnons, by UppASD's linear spin-wave theory without anisotropy: their band is 0.65 meV wide, and long waves travel at 0.42 km/s. But the long waves depend too much on distant couplings for that to be given as a value.", "The remaining notes are on the crystal's structure and ground state.", "The magnetic order is undecided, since the lowest states are too close to rank with confidence.", "The gap depends on the order: in r²SCAN and on the same k-points, another state, with a net moment of 2.0 μB per formula unit, has a gap that is 0.13 eV narrower.", "Without a U, the gap in r²SCAN of a compound with moments on an open d shell can be several times too narrow."]}, "run_times": {"this_property": ["r²SCAN single point, 16 runs (spin-polarised): from 8 s (40 atoms, 16 k-points) to 28 s (40 atoms, 18 k-points) on 16 vCPUs, summing to 4.5 min.", "r²SCAN single point (20 atoms, 36 k-points, spin-polarised): 43 s on 4 vCPUs (Intel Xeon).", "UppASD, classical Heisenberg Monte Carlo temperature scan with the model's ground state and spin waves (4 spins and 32 couplings per cell, supercells of some thousands of spins): 16 s on 16 vCPUs (Intel Xeon).", "Together these used 80 vCPU-minutes."]}}